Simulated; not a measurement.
{"formula": "AmTiO3Cl", "space_group": "C2/m", "property": "Bader charges", "method": {"name": "r²SCAN, with Bader's analysis of the density", "program": "our DFT code", "known_error": "In our tests on over 100 crystals, our DFT code's and VASP's mean charges of an element differed by 0.01 e in the median, and by about 0.3 e at most, in perchlorates, where our DFT code's match a calculation with all the electrons."}, "notes": ["Sites are numbered by element in the order of the structure's list, and are given only where an element's atoms differ by 0.05 e or more.", "A Bader charge is not an oxidation state: in a salt it's usually smaller, and in an alloy it also counts how the atoms share the space.", "Our own script averages the atoms' charges, and gives any maximum of the density on a bond between two like atoms of a non-metal or metalloid to those atoms.", "The values leave out spin–orbit coupling.", "The remaining notes are on the crystal's structure and ground state.", "Nearly all the compounds of Am from which the hull is built are copies of like elements' compounds, so a missing competing phase is likelier than usual.", "A partly filled 5f shell has several states in r²SCAN, and a calculation can end in one that is up to 0.1 eV per atom above the lowest, with another gap and another ranking of the magnetic orders. In our tests against measurement, r²SCAN bound trivalent americium too weakly, by about 0.8 eV for each Am atom, and tetravalent by 0.4. So it can make americium divalent where it really isn't.", "The ground state's moments on americium are the spins alone, without the orbital moments that spin–orbit coupling brings. In trivalent americium, the usual kind, the orbital moment cancels the spin, so americium may really have no moment.", "r²SCAN puts the filled 5f levels of americium too high and the empty ones too low, so the real gap may be much wider than r²SCAN's, as it was by 1.5 to 2 eV in our tests of three dioxides.", "The ground state's two gaps alone don't show whether spin–orbit coupling has inverted the bands.", "With spin–orbit coupling a gap in r²SCAN is usually too narrow, unless the bands are inverted, so it needn't be nearer the real one than the gap without.", "r²SCAN can choose the wrong magnetic order, or give one to a crystal that really has none."], "caution": "The crystal's structure or ground state is in some doubt; see the notes after the results.", "values": {"mean_charges_e": {"Am": 2.1, "Ti": 2.34, "O": -1.23, "Cl": -0.74}, "charges_of_unlike_sites_e": {"O1": -1.27, "O2": -1.22, "O3": -1.21}, "mean_basin_volumes_Å3": {"Am": 18.2, "Ti": 7.0, "O": 13.7, "Cl": 27.6}}, "structure": {"cell": {"a": 9.785, "b": 3.928, "c": 10.215, "beta": 106.64}, "sites": [["Am", "4i", 0.22, 0, 0.2044], ["Ti", "4i", 0.3795, 0, 0.5641], ["O", "4i", 0.1682, 0, 0.4397], ["O", "4i", 0.3536, 0, 0.7386], ["O", "4i", 0.4234, 0, 0.3805], ["Cl", "4i", 0.1121, 0, 0.9]], "relaxed_in": "r²SCAN", "starting_structure": "a guess, made by putting other elements into another crystal's structure, with its cell estimated from like compounds, by learned potentials and a fit to DFT's volumes"}, "ground_state": {"method": "r²SCAN", "program": "our DFT code", "energy_above_hull_meV_per_atom": 0, "magnetic_order": "ferromagnetic", "kind_of_order_is_decided_in_this_method": false}, "notes_on_the_results": {"notes": ["The remaining notes are on the crystal's structure and ground state.", "The magnetic order is undecided, since the lowest states are too close to rank with confidence.", "The gap depends on the order: in r²SCAN and on the same k-points, another state, with opposed spins and no net moment, has a gap that is 0.10 eV wider."]}, "run_times": {"this_property": ["Our DFT code, r²SCAN single point with Bader charges (12 atoms, 200 k-points, spin-polarised): 40 s on 16 vCPUs (Intel Xeon)."]}}